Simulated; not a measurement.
{"formula": "TlCuS2", "space_group": "I-42d", "property": "surface energy and work function", "of": {"face": "(1 0 1)", "termination": "half a plane of S, with Cu at 0.63 Å beneath it as cut"}, "method": {"name": "r²SCAN on a slab", "program": "dft", "known_error": "In our r²SCAN tests, work functions were 0.2 eV too low on average and up to 0.7 (37 faces of 16 crystals), and five elements' mean surface energies within 21% of measurement; compounds' are untested."}, "notes": ["The surface stress is rough: in our test on one face of a metal, it went from 0.8 to 1.9 N/m with the mesh and the thickness.", "The cut leaves half of one plane on each side, and a face that ends in a whole plane can have very different values.", "The cut breaks 8.5 Cu–S (2.30 Å) and 2.8 Tl–S (2.60 Å) bonds per nm², for the two new faces together.", "The slab is bare and stoichiometric. A learned potential (PET-OMat) chose its cut and starting positions, from which r²SCAN relaxed it. A reconstruction may have been missed, and no other thickness was tried.", "The values leave out spin–orbit coupling.", "The remaining notes are on the crystal's structure and ground state.", "r²SCAN puts Cu's and Ag's filled d levels too high, so such a compound's gap is typically 0.6 to 1.1 eV too narrow, and can close."], "caution": "Some of these results are doubtful; see the notes after them.", "values": {"surface_energy_J_per_m2": 0.5, "work_function_eV": 5.62, "tensile_surface_stress_averaged_over_directions_N_per_m": 0.5, "outer_atoms_move_out_from_slab_middle_A": {"S": -0.03}}, "structure": {"cell": {"a": 5.626, "c": 11.261}, "sites": [["Tl", "4a", 0, 0, 0], ["Cu", "4b", 0, 0, 0.5], ["S", "8d", 0.2966, 0.25, 0.125]], "relaxed_in": "r²SCAN", "starting_structure": "a measured one from the Crystallography Open Database", "slab": {"atoms": 48, "thickness_A": 15.1, "surface_cell": {"a": 5.63, "b": 12.59, "gamma": 90.0}}}, "ground_state": {"method": "r²SCAN", "program": "dft", "energy_above_hull_meV_per_atom": 1, "magnetic_order": "none"}, "notes_on_the_results": {"notes": ["Relaxing moves Cu atoms by up to 1.2 Å, so the values are of a face that has rearranged, and may no longer end as it was cut.", "Another cut of this face gives 0.42 J/m²."]}, "run_times": {"this_property": ["The learned potential PET-OMat, first guess at the structure, which DFT may not use (8 atoms): 9 s on 4 vCPUs (AMD EPYC).", "The learned potential PET-OMat, screening and relaxations of candidate slabs, 4 runs (at most 112 atoms): from 29 s (1 face) to 6.5 min (13 faces) on 16 vCPUs, summing to 9.2 min.", "r²SCAN relaxation in a fixed cell, 5 runs (cell with vacuum): from 43 s (24 atoms, 36 k-points, 5 steps) to 3.0 min (48 atoms, 21 k-points, 7 steps) on 16 vCPUs, summing to 10 min.", "r²SCAN single point, 7 runs: from 31 s (24 atoms, 64 k-points, cell with vacuum) to 3.7 min (48 atoms, 50 k-points, cell with vacuum) on 16 vCPUs, summing to 13 min.", "r²SCAN single point, 2 runs (8 atoms): 1.8 min (1,088 k-points) and 1.8 min (1,200 k-points) on 4 vCPUs (Intel Xeon).", "r²SCAN single point with band energies (48 atoms, 50 k-points, bands at 18 k-points, cell with vacuum): 1.7 min on 16 vCPUs (Intel Xeon).", "Together these used 9.4 vCPU-hours.", "These runs were for 5 cuts of its faces together."]}}